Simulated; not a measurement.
{"formula": "CdZn4Se5", "space_group": "I-4m2", "property": "point defect", "of": {"defect": "Li on Zn's site", "site": ["Zn", "4e", 0, 0, 0.3944]}, "method": {"name": "r²SCAN supercell at one k-point, searched from several starting structures in PBEsol, corrected for its size, and set against HSE06's band edges", "program": "VASP 6.6.1, with our DFT code for the band edges and the permittivity, and pydefect 0.10.1 for the correction", "known_error": "Twenty-four acceptors' levels were 0.26 eV from measured ones on average, and mostly too deep; formation energies were 0.5 eV off for Schottky and Frenkel pairs, nearly all in halides, and a like calculation of neutral oxygen vacancies was 0.8 eV off."}, "notes": ["Only the nearest neighbours are listed, so longer bonds may be left out.", "The remaining notes are on the crystal's structure and ground state.", "The gap in r²SCAN is typically 20 to 30% too narrow, by our tests."], "caution": "The crystal's structure or ground state is in some doubt; see the notes after the results.", "values": {"host_band_gap_eV": 2.11, "stable_charges": [0, -1], "transition_levels": [{"charges": "0/-1", "above_valence_band_eV": 0.08, "below_conduction_band_eV": 2.03, "kind": "shallow acceptor"}], "formation_energy_with_fermi_level_at_valence_band_top_eV": {"+1": 1.3, "0": 1.03, "-1": 1.11}, "formation_energy_with_fermi_level_in_mid_gap_eV": 0.06, "growth_for_these_energies": {"favours_the_defect": "most", "chemical_potentials_from_elements_at_0_K_eV": {"Li": -2.14, "Zn": -1.7}, "in_equilibrium_with": ["the phases into which the crystal would decompose, in its place", "elemental Se", "solid ZnSe from the Materials Project", "solid Li₂Se from the Materials Project"]}}, "structure": {"cell": {"a": 4.057, "c": 28.986}, "sites": [["Cd", "2a", 0, 0, 0], ["Zn", "4e", 0, 0, 0.2019], ["Zn", "4e", 0, 0, 0.3944], ["Se", "2c", 0, 0.5, 0.25], ["Se", "4f", 0, 0.5, 0.0578], ["Se", "4f", 0, 0.5, 0.6537]], "relaxed_in": "r²SCAN", "starting_structure": "a calculated one from the Materials Project"}, "ground_state": {"method": "r²SCAN", "program": "our DFT code", "energy_above_hull_meV_per_atom": 9, "magnetic_order": "none"}, "notes_on_the_results": {"notes": ["Charges from +1 to −1 were calculated, in a supercell of 90 atoms whose images lie 12.2 Å apart. There, at one mean-value k-point, away from Γ, VASP relaxed ten defect structures with PBEsol, and then, with r²SCAN, the best at each charge that the defect held. A relaxation stops, often at its first step in the second functional, once it is predicted to gain under 4 meV more in the first or 8 meV in the second, and that gain is counted. One that runs out of steps may have up to 50 meV left. The size correction (after Kumagai and Oba) uses a static permittivity of 9.6 to 9.8 by axis. Of two sites it is on the one that is lowest at a charge of −1, by 0.02 eV in PBEsol. Its other charges were started only there, and on another site its levels may differ.", "Aligned by the mean electrostatic potential, HSE06's valence-band top lies 0.32 eV below r²SCAN's, and its conduction-band bottom 0.21 eV above r²SCAN's, whose gap is 1.59 eV with the supercell's settings. Unless it is said below, a deep level stays put while those edges move, so its depth changes by that edge's shift.", "The level (0/−1) is shallow: no deeper state of its hole was found by a search that began in PBEsol, and a hydrogen-like model with a calculated band mass of 0.55 free-electron masses binds it by roughly 0.079 eV. No positive state was found to be stable in the gap (though the crossing (+1/−1) lies only 0.09 eV inside the valence band).", "At a charge of −1, it has 4 Se at 2.49 Å, where Zn had 4 Se at 2.46 Å.", "At a charge of +1 it or the atoms near it can rearrange, but the best such structure that was found misses being stable by 0.27 eV where it comes nearest: it has 4 Se at 2.39 to 2.54 Å, where Zn had 4 Se at 2.46 Å, and lies 0.6 Å off the site, and 2 Se atoms have moved 0.8 Å off their sites, and two Se have formed a bond of 2.44 Å.", "These energies put the crystal 9 meV per atom above its competing phases of other formulas, which is within the functional's error, so it is taken as level with them, which narrows the chemical potentials' range or fixes them.", "With the Fermi level less than 1.00 eV below the conduction-band bottom its energy is below zero, so it would form until it had pushed the Fermi level back.", "The remaining notes are on the crystal's structure and ground state.", "Learned potentials relaxed some other structures of this formula and put them higher, and DFT didn't calculate them, so one may still be lower."]}, "run_times": {"this_property": ["Our DFT code, r²SCAN single point (10 atoms, 49 k-points): 10 s on 4 vCPUs (AMD EPYC).", "Our DFT code, HSE06 single point with band energies (10 atoms, 49 k-points, bands at 1 k-point): 58 s on 16 vCPUs (AMD EPYC).", "Our DFT code, r²SCAN single point with band energies (10 atoms, 81 k-points, bands at 4 k-points): 14 s on 4 vCPUs (AMD EPYC).", "Our DFT code, r²SCAN DFPT Γ-point phonons, permittivity and Born charges with their ground state (10 atoms, 81 k-points, 200-point k-mesh for the density and further k-points of its own for the field's response): 99 s on 16 vCPUs (AMD EPYC).", "pydefect, finite-size charge corrections, 12 runs: 2 to 3 s each on 4 vCPUs, summing to 27 s.", "Its runs, timed or not, include those on the perfect crystal, and any on an element, but not those behind its hull of competing phases."]}}